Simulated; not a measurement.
{"formula": "Sr(OH)2", "space_group": "Pnma", "property": "relaxed structure and ground state", "method": {"name": "PBE+D3", "program": "dft", "in_general": "The crystal is relaxed with density functional theory in a plane-wave PAW code, using PBE+D3, with spin. That is PBE, a GGA functional, with the D3(BJ) correction for dispersion forces. DFT starts from a learned potential's guess (PET-MAD or PET-OMat) where that lies near the starting structure, and from the starting structure too where the guess goes far. A few collinear magnetic orders are tried wherever a moment survives, and the relaxation keeps the starting symmetry unless such an order lowers it. All this is at 0 K, for perfectly ordered crystals, without zero-point energy, spin–orbit coupling or a Hubbard U."}, "structure": {"cell": {"a": 9.86, "b": 3.909, "c": 6.001}, "sites": [["Sr", "4c", 0.1587, 0.25, 0.1041], ["O", "4c", 0.3749, 0.25, 0.8758], ["O", "4c", 0.3937, 0.25, 0.3479], ["H", "4c", 0.4061, 0.25, 0.1853], ["H", "4c", 0.4735, 0.25, 0.8758]], "relaxed_in": "PBE+D3", "starting_structure": "a calculated one from the Materials Project", "before_relaxation": {"space_group": "Pnma", "cell": {"a": 9.838, "b": 3.913, "c": 6.011}, "sites": [["Sr", "4c", 0.1595, 0.25, 0.1024], ["O", "4c", 0.3752, 0.25, 0.8731], ["O", "4c", 0.3937, 0.25, 0.3457], ["H", "4c", 0.4079, 0.25, 0.1849], ["H", "4c", 0.4735, 0.25, 0.8713]]}}, "values": {"volume_Å3_per_atom": 11.57, "density_g_per_cm3": 3.49, "formation_energy_eV_per_atom": -1.912, "band_gap_eV": 4.22, "least_direct_gap_eV": 4.4, "magnetic_order": "none"}, "notes_on_the_results": {"notes": ["Relaxed Sr(OH)₂: space group Pnma, 20 atoms in the primitive cell, 11.57 Å³ per atom, 3.49 g/cm³", "Neighbours: Sr has 7 O at 2.53 to 2.74 Å. O1 has 1 H at 0.97 Å and 3 Sr (1 at 2.53 and 2 at 2.57 Å). O2 has 1 H at 0.98 Å and 4 Sr (2 at 2.54, 1 at 2.63 and 1 at 2.74 Å). H1 has 1 O at 0.98 Å, and faces 1 O at 1.88 Å (O–H···O 163°). H2 has 1 O at 0.97 Å, and faces 2 O at 2.71 Å (O–H···O 119°). The shortest Sr–Sr distance is 3.90 Å.", "Formation energy: −1.912 eV per atom, from fcc Sr (space group Fm-3m), O₂ molecules and H₂ molecules.", "Magnetism: no moments survive from a start with parallel spins.", "Band gap (PBE+D3): 4.22 eV, indirect, from the zone-boundary point k = (0, 0, 0.5) to Γ. The least direct gap is 4.40 eV, at Γ. Here k is in the reciprocal axes of the conventional cell."]}, "run_times": {"this_calculation": ["PBE+D3 single point, 2 runs (20 atoms): 6 s (40 k-points, spin-polarised) and 6 s (168 k-points) on 4 vCPUs (AMD EPYC).", "PBE+D3 relaxation (20 atoms, 40 k-points, 7 steps): 7 s on 4 vCPUs (AMD EPYC).", "PBE+D3 single point with band energies, 3 runs (20 atoms, 40 k-points): from 5 s (bands at 15 k-points) to 10 s (bands at 78 k-points) on 4 vCPUs (AMD EPYC), summing to 20 s.", "s-dftd3, D3 dispersion energies at several volumes (20 atoms): 1 s on 4 vCPUs (Intel Xeon).", "Together these used 2.7 vCPU-minutes."]}}